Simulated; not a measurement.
{"formula": "TmCuB5O10", "space_group": "Ibam", "property": "lattice thermal conductivity", "of": {"temperature_K": 600}, "method": {"name": "the phonons' Boltzmann equation with three-phonon, four-phonon and isotope scattering but none by spins, and wave-like tunnelling between branches, on forces from r²SCAN", "program": "Our DFT code, phono3py 4.13 and FourPhonon 1.3, with our own scripts for the force constants", "known_error": "In our test of r²SCAN near 300 K on 44 crystals that are bonded in three dimensions, it lay typically 13% above single crystals' measured values and 50% above polycrystals', and one in ten was off by a factor of 2. None of those was a metal or a magnet, or held hydrogen."}, "notes": ["The conductivity is a mean over directions, for the perfect lattice as it is at 0 K, whether or not that survives to this temperature.", "The force constants were fitted to the forces in 44 randomly displaced supercells, with Born charges found by perturbation theory in our DFT code with PBEsol+U, on the crystal as relaxed in that, with a U of 7 eV on Cu.", "The forces are those of the ferromagnetic state that was calculated, at 0 K. Heat that the spins carry is left out, and so is their scattering of phonons. That scattering would lower the lattice's part, above all where the spins are disordered. In our test at 300 K, MnF₂, MnO and MnTe, and NiO and Fe₂O₃ with a U, came out at 0.7 to 1.4 times their measured conductivities, but Cr₂O₃ at 3.4 times.", "The strongest bonds set the cubic forces' share, which says little of a loosely held atom.", "The carriers' medians are weighted by the heat that each mode carries, and that of the free path needn't be the product of the other two. These medians follow whichever modes still carry the heat, so more scattering can raise them.", "The carriers' speed along a direction is only its part that way, and the figures that name no direction are of the mean.", "Branches are counted from the lowest at each wavevector.", "The phonons' mesh has 150 wavevectors, and a listed mode's share of the heat is that of all its equivalent wavevectors together. The modes nearest Γ also stand for the longer waves that the mesh misses, so their shares, and those of the lowest frequencies, depend on the mesh. The four-phonon rates are sampled at random, so the lifetime and share of a mode that is scattered mostly that way can be far off.", "Tunnelling between branches is in the conductivity, and is left out of the shares of the heat and of the medians.", "The 4f levels of Tm, which scatter phonons and hold heat in a real crystal, are left out.", "An element's sites are numbered in the order in which the structure lists them.", "The heat capacity and the diffusivity too are the vibrations' alone.", "Wavevectors q are in the reciprocal axes of the conventional cell.", "Our tests of these vibrations against measurement had no crystal with a partly filled 4f shell in the core.", "The remaining notes are on the crystal's structure and ground state.", "Tm is calculated as trivalent, with its 4f electrons held in the core, so their moment and levels are left out. Its PAW file is pslibrary's, regenerated with an added f projector that was set by agreement with VASP.", "Tm's empty 4f level may really lie below the conduction band, and narrow the gap.", "r²SCAN can choose the wrong magnetic order, or give one to a crystal that really has none."], "caution": "The crystal's structure or ground state is in some doubt; see the notes after the results.", "structure": {"cell": {"a": 6.164, "b": 8.478, "c": 12.6}, "sites": [["Tm", "4a", 0, 0, 0.25], ["Cu", "4c", 0, 0, 0], ["B", "4b", 0.5, 0, 0.25], ["B", "16k", 0.1175, 0.308, 0.0992], ["O", "8j", 0.1486, 0.3751, 0], ["O", "16k", 0.0639, 0.1556, 0.1119], ["O", "16k", 0.1513, 0.4052, 0.1863]], "relaxed_in": "r²SCAN", "starting_structure": "a measured one from the Crystallography Open Database"}, "values": {"conductivity_W_per_m_K": 3.4, "conductivity_by_axis_W_per_m_K": {"a": 1.5, "b": 3.1, "c": 5.6}, "isotopically_pure_conductivity_W_per_m_K": 3.5, "conductivity_in_100_nm_grains_W_per_m_K": 3.1, "conductivity_by_axis_within_one_100_nm_grain_W_per_m_K": {"a": 1.4, "b": 2.8, "c": 5.2}, "frequency_below_which_heat_is_carried_in_100_nm_grains_cm-1": {"50%": 121, "90%": 734}, "percent_of_heat_by_the_lowest_three_branches_in_100_nm_grains": 39, "lattice_thermal_diffusivity_mm2_per_s": 0.98, "isochoric_heat_capacity_MJ_per_m3_K": 3.46, "heat_carriers": {"median_free_path_nm": 4.3, "median_speed_km_per_s": 3.1, "median_lifetime_ps": 1.8, "percent_of_heat_capacity_that_carries_half_the_heat": 1.8}, "heat_carriers_along_the_best_direction": {"median_speed_km_per_s": 2.9, "median_lifetime_ps": 0.92, "percent_of_heat_capacity_that_carries_half_the_heat": 2.0}, "heat_carriers_along_the_worst_direction": {"median_speed_km_per_s": 2.3, "median_lifetime_ps": 2.8, "percent_of_heat_capacity_that_carries_half_the_heat": 0.39}, "frequency_below_which_heat_is_carried_cm-1": {"50%": 91, "90%": 700}, "percent_of_heat_by_frequency_cm-1": {"0 to 100": 53, "100 to 200": 12, "200 to 300": 10, "300 to 400": 5, "400 to 500": 3, "500 to 600": 3, "600 to 700": 5, "700 to 800": 3, "800 to 900": 1, "900 to 1000": 2, "over 1000": 5}, "percent_of_heat_by_branch": {"1": 14, "2": 16, "3": 12, "4": 11, "5": 1, "6": 0, "7 to 102": 45}, "modes_that_carry_the_most_heat": [{"branch": 4, "at": "q = (0, 0, 1/3)", "equivalent_wavevectors": 2, "frequency_cm-1": 85, "speed_km_per_s": 8.5, "lifetime_ps": 5.6, "percent_of_heat": 5.0}, {"branch": 4, "at": "q = (1/5, 0, 1/3)", "equivalent_wavevectors": 4, "frequency_cm-1": 90, "speed_km_per_s": 6.8, "lifetime_ps": 2.8, "percent_of_heat": 3.1}, {"branch": 3, "at": "q = (0, 1/5, 0)", "equivalent_wavevectors": 2, "frequency_cm-1": 63, "speed_km_per_s": 7.0, "lifetime_ps": 5.7, "percent_of_heat": 2.9}, {"branch": 2, "at": "q = (0, 1/5, 1/3)", "equivalent_wavevectors": 4, "frequency_cm-1": 52, "speed_km_per_s": 3.9, "lifetime_ps": 8.1, "percent_of_heat": 2.5}, {"branch": 3, "at": "q = (1/5, 1/5, 0)", "equivalent_wavevectors": 4, "frequency_cm-1": 72, "speed_km_per_s": 5.4, "lifetime_ps": 3.4, "percent_of_heat": 2.4}, {"branch": 2, "at": "q = (1/5, 1/5, 0)", "equivalent_wavevectors": 4, "frequency_cm-1": 53, "speed_km_per_s": 4.4, "lifetime_ps": 4.7, "percent_of_heat": 2.3}, {"branch": 2, "at": "q = (0, 1/5, 0)", "equivalent_wavevectors": 2, "frequency_cm-1": 44, "speed_km_per_s": 5.3, "lifetime_ps": 7.1, "percent_of_heat": 2.1}, {"branch": 1, "at": "q = (0, 0, 1/3)", "equivalent_wavevectors": 2, "frequency_cm-1": 26, "speed_km_per_s": 2.9, "lifetime_ps": 20, "percent_of_heat": 2.1}], "heat_capacity_weighted_anharmonic_linewidth_percent_of_frequency": 3.8, "cubic_forces_at_classical_thermal_displacements_percent_of_harmonic": 18, "four_phonon_percent_of_heat_carrying_phonons_scattering": 19, "tunnelling_percent_of_conductivity": 31}, "ground_state": {"method": "r²SCAN", "program": "our DFT code", "energy_above_hull_meV_per_atom": 22, "magnetic_order_without_4f_moments": "ferromagnetic", "kind_of_order_is_decided_in_this_method": false}, "notes_on_the_results": {"notes": ["The conductivity would be 19% higher without four-phonon scattering, and unchanged in the relaxation-time approximation.", "Our own correction for the longest sound waves, which phono3py's mesh samples poorly, gives 9% of the conductivity.", "The grains' walls are taken to scatter every phonon. The conductivity in grains includes 1.1 W/(m K) of tunnelling, which was calculated again with the walls' scattering added to the modes' widths. The values by axis within one grain include tunnelling.", "Tunnelling isn't calculated again for the mean values without four-phonon scattering and with one isotope of each element, but is held at 1.1 W/(m K).", "By the fitted force constants, the lowest optical mode at Γ is 75 cm⁻¹, moving the atoms mostly along a, with 81% of its kinetic energy on Tm and 16% on O; and the lowest mode of the waves that double the cell, at q = (0, 1/2, 1/2), is 53 cm⁻¹, moving the atoms mostly along a, with 52% of its kinetic energy on Tm and 32% on O (13% on O2 and 11% on O3). A mode can be low because its atoms are heavy, so these shares needn't show which atom is held most loosely.", "A separate calculation of its harmonic spectrum, by frozen waves, found no imaginary mode at its own wavevectors.", "The remaining notes are on the crystal's structure and ground state.", "The crystal's relaxation began in space group Iba2 with 34 atoms in the primitive cell, and ended within 0.03 Å of the higher symmetry of space group Ibam.", "The magnetic order is undecided, since the lowest states are too close to rank with confidence.", "The gap depends on the order: in r²SCAN and on the same k-points, another state, with opposed spins and no net moment, has a gap that is 0.12 eV wider.", "Without a U, the gap in r²SCAN of a compound with moments on an open d shell can be several times too narrow."]}, "run_times": {"this_property": ["Drawing of randomly displaced supercells: 3 s on 4 vCPUs (AMD EPYC).", "Our DFT code, r²SCAN single point, 48 runs (spin-polarised): from 19 s (102 atoms, 4 k-points) to 2.1 min (170 atoms, 12 k-points) on 16 vCPUs, summing to 38 min.", "Our DFT code, PBEsol+U single point, 2 runs (34 atoms, 32 k-points, spin-polarised): 38 to 54 s each on 4 vCPUs (AMD EPYC).", "Our DFT code, PBEsol+U single point (34 atoms, 135 k-points, spin-polarised): 32 s on 16 vCPUs (AMD EPYC).", "Our DFT code, PBEsol+U search for the lowest filling of the orbitals (34 atoms, 16 k-points, spin-polarised, light settings): 59 s on 4 vCPUs (AMD EPYC).", "Our DFT code, PBEsol+U relaxation (34 atoms, 32 k-points, spin-polarised, 10 steps): 1.7 min on 16 vCPUs (AMD EPYC).", "Our DFT code, PBEsol+U single point with band energies, 3 runs (34 atoms, 135 k-points, spin-polarised): from 27 s (bands at 10 k-points) to 44 s (bands at 56 k-points) on 16 vCPUs (AMD EPYC), summing to 1.8 min.", "Our DFT code, PBEsol+U DFPT permittivity and Born charges with their ground state (34 atoms, 72 k-points, 192-point k-mesh for the field's response in a reduced basis, spin-polarised): 10 min on 16 vCPUs (AMD EPYC).", "phono3py and FourPhonon, phonon Boltzmann transport with three-phonon scattering and randomly sampled four-phonon processes, after a fit of force constants to given forces (34 atoms, 150 three-phonon q-points): 5.3 min on 16 vCPUs (Intel Xeon).", "Together these used 15 vCPU-hours."]}}